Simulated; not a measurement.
{"formula": "SrCaZr2O6", "space_group": "Cmmm", "property": "large polarons", "method": {"name": "r²SCAN, by Fröhlich's model and Feynman's solution of it, from the band masses, the Born charges and the vibrations at Γ", "program": "dft", "known_error": "In our tests on six simple semiconductors and halides, the electrons' coupling lay within 20% of the value that follows from measurements in five (listed by Devreese, arXiv:cond-mat/0004497) and was half of it in CuCl (whose measured phonon we took from memory), and holes, edges of d or f bands and compounds of Pb, Bi or Po weren't tested."}, "notes": ["Masses are in electron masses, at the polar phonons' energy from each band edge, and α is the Fröhlich coupling. The model leaves out short-range forces, which can trap a carrier whatever its α.", "Here k is in the reciprocal vectors of the cell that is given.", "The remaining notes are on the crystal's structure and ground state.", "The gap in r²SCAN is typically 20 to 30% too narrow, by our tests."], "caution": "Some of these results are doubtful; see the notes after them.", "values": {"electron_frohlich_coupling": null, "electron_polaron_binding_meV": null, "electron_polaron_mass_m_e": null, "hole_frohlich_coupling": null, "hole_polaron_binding_meV": null, "hole_polaron_mass_m_e": null, "mean_longitudinal_polar_phonon_meV": null}, "structure": {"cell": {"a": 8.048, "b": 8.118, "c": 4.16}, "sites": [["Sr", "2a", 0, 0, 0], ["Ca", "2b", 0.5, 0, 0], ["Zr", "4f", 0.25, 0.25, 0.5], ["O", "4e", 0.25, 0.25, 0], ["O", "4h", 0.3187, 0, 0.5], ["O", "4j", 0, 0.1853, 0.5]], "relaxed_in": "r²SCAN", "starting_structure": "a calculated one from the Alexandria database"}, "ground_state": {"method": "r²SCAN", "program": "dft", "energy_above_hull_meV_per_atom": 56, "magnetic_order": "none"}, "notes_on_the_results": {"notes": ["A vibration at Γ is imaginary, at 113i cm⁻¹, so the crystal would distort. That vibration's kinetic energy is 56% Ca and 42% O.", "ε∞ is 4.26. What follows is for the undistorted crystal, and leaves out any vibration that stays imaginary with the long wave's own field. By the others, 1/ε∞ − 1/ε₀, as a mean over directions, is 0.231. The longitudinal polar modes that screen most lie between 20 and 94 meV. One mean stands for them only roughly. Of all this, only ε∞ counts as a value.", "Electrons, at Γ: the conductivity mass is 0.57, and α uses ⟨√m⟩² = 0.63, over 2 bands. Summed over the polar modes, α is 2.91, and with a mean phonon of 61 meV the length √(ħ/2mω) is 10.0 Å. The polaron is bound by 184 meV, and its mass is 1.1. The bands' mixing, which is left out, would make the polaron heavier. By direction and band, the masses run from about 0.38 to 1.4 or more, so one mass stands for them only roughly. None of these numbers for the electrons counts as a value, since the crystal would distort.", "Holes, at the zone-boundary point k = (0, 0, 0.5): the conductivity mass is 1.4, and α uses ⟨√m⟩² = 1.6, over 2 bands. Summed over the polar modes, α is 4.60, and with a mean phonon of 61 meV the length √(ħ/2mω) is 6.3 Å. The polaron is bound by 298 meV, and its mass is 5.8. With the band's anisotropy, the coupling is taken to add to the polaron's mass as α = 5.10 would in a round band. The bands' mixing, which is left out, would make the polaron heavier. By direction and band, the masses run from about 0.80 to 3.5 or more, so one mass stands for them only roughly. Another valley at Γ, 0.08 eV further from the gap, is left out. None of these numbers for the holes counts as a value, since the crystal would distort."]}, "run_times": {"this_property": ["r²SCAN DFPT Γ-point phonons, permittivity and Born charges with their ground state (10 atoms, 64 k-points, further k-points of its own for the field's response): 17 s on 16 vCPUs (Intel Xeon).", "r²SCAN single point with band energies, 4 runs (10 atoms, 64 k-points): from 6 s (bands at 4 k-points) to 13 s (bands at 56 k-points) on 4 vCPUs (Intel Xeon), summing to 38 s.", "Together these used 7.1 vCPU-minutes."]}}